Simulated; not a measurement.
{"formula": "EuIBr", "space_group": "Pnma", "property": "lattice thermal conductivity", "of": {"temperature_K": 300}, "method": {"name": "the phonons' Boltzmann equation with three-phonon, four-phonon and isotope scattering but none by spins, and wave-like tunnelling between branches, on forces from r²SCAN+rVV10", "program": "The DFT code, phono3py 4.13 and FourPhonon 1.3, with our own scripts for the force constants", "known_error": "In our test of r²SCAN near 300 K on 44 crystals that are bonded in three dimensions, it lay typically 13% above single crystals' measured values and 50% above polycrystals', and one in ten was off by a factor of 2. None of those was a metal or a magnet, or held hydrogen."}, "notes": ["The conductivity is a mean over directions, for the perfect lattice as it is at 0 K, whether or not that survives to this temperature.", "The force constants were fitted to the forces in 118 randomly displaced supercells, with Born charges found by perturbation theory with PBEsol+U, on the crystal as relaxed in that, with a U of 8.8 eV on Eu.", "The forces are those of the ferromagnetic state that was calculated, at 0 K. Heat that the spins carry is left out, and so is their scattering of phonons. That scattering would lower the lattice's part, above all where the spins are disordered. In our test at 300 K, MnF₂, MnO and MnTe, and NiO and Fe₂O₃ with a U, came out at 0.7 to 1.4 times their measured conductivities, but Cr₂O₃ at 3.4 times.", "The strongest bonds set the cubic forces' share, which says little of a loosely held atom.", "The carriers' medians are weighted by the heat that each mode carries, and that of the free path needn't be the product of the other two. These medians follow whichever modes still carry the heat, so more scattering can raise them.", "Branches are counted from the lowest at each wavevector.", "The phonons' mesh has 637 wavevectors, and a listed mode's share of the heat is that of all its equivalent wavevectors together. The modes nearest Γ also stand for the longer waves that the mesh misses, so their shares, and those of the lowest frequencies, depend on the mesh.", "Tunnelling between branches is in the conductivity, and is left out of the shares of the heat and of the medians.", "The heat capacity and the diffusivity too are the vibrations' alone.", "Wavevectors q are in the reciprocal axes of the conventional cell.", "The values leave out spin–orbit coupling.", "The remaining notes are on the crystal's structure and ground state.", "r²SCAN can make the volume of a compound of divalent Eu 5% too small.", "r²SCAN puts europium's filled 4f states too high, so the real gap may be much wider than r²SCAN's.", "With spin–orbit coupling a gap in r²SCAN+rVV10 is usually too narrow, so it needn't be nearer the real one than the gap without.", "r²SCAN+rVV10 can choose the wrong magnetic order, or give one to a crystal that really has none."], "structure": {"cell": {"a": 8.339, "b": 4.743, "c": 9.686}, "sites": [["Eu", "4c", 0.2265, 0.25, 0.1291], ["I", "4c", 0.4734, 0.25, 0.8327], ["Br", "4c", 0.3554, 0.25, 0.4356]], "relaxed_in": "r²SCAN+rVV10", "starting_structure": "a measured one from the Crystallography Open Database"}, "values": {"conductivity_W_per_m_K": 0.83, "conductivity_by_axis_W_per_m_K": {"a": 0.87, "b": 0.83, "c": 0.79}, "isotopically_pure_conductivity_W_per_m_K": 0.83, "conductivity_in_100_nm_grains_W_per_m_K": 0.74, "conductivity_by_axis_within_one_100_nm_grain_W_per_m_K": {"a": 0.77, "b": 0.75, "c": 0.7}, "frequency_below_which_heat_is_carried_in_100_nm_grains_cm-1": {"50%": 40, "90%": 77}, "percent_of_heat_by_the_lowest_three_branches_in_100_nm_grains": 56, "lattice_thermal_diffusivity_mm2_per_s": 0.65, "isochoric_heat_capacity_MJ_per_m3_K": 1.28, "heat_carriers": {"median_free_path_nm": 7.6, "median_speed_km_per_s": 1.6, "median_lifetime_ps": 4.3, "percent_of_heat_capacity_that_carries_half_the_heat": 2.4}, "frequency_below_which_heat_is_carried_cm-1": {"50%": 37, "90%": 75}, "percent_of_heat_by_frequency_cm-1": {"0 to 20": 19, "20 to 30": 20, "30 to 40": 17, "40 to 50": 15, "50 to 60": 11, "60 to 70": 7, "70 to 80": 5, "80 to 90": 3, "over 90": 4}, "percent_of_heat_by_branch": {"1": 19, "2": 17, "3": 23, "4": 5, "5": 7, "6": 3, "7 to 36": 25}, "modes_that_carry_the_most_heat": [{"branch": 3, "at": "q = (1/7, 0, 0)", "equivalent_wavevectors": 2, "frequency_cm-1": 17, "speed_km_per_s": 2.9, "lifetime_ps": 26, "percent_of_heat": 2.2}, {"branch": 3, "at": "q = (1/7, 1/13, 1/7)", "equivalent_wavevectors": 8, "frequency_cm-1": 29, "speed_km_per_s": 3.0, "lifetime_ps": 8.3, "percent_of_heat": 2.0}, {"branch": 3, "at": "q = (0, 1/13, 1/7)", "equivalent_wavevectors": 4, "frequency_cm-1": 23, "speed_km_per_s": 3.1, "lifetime_ps": 13, "percent_of_heat": 1.8}, {"branch": 3, "at": "q = (0, 0, 1/7)", "equivalent_wavevectors": 2, "frequency_cm-1": 15, "speed_km_per_s": 3.0, "lifetime_ps": 25, "percent_of_heat": 1.8}, {"branch": 3, "at": "q = (1/7, 1/13, 0)", "equivalent_wavevectors": 4, "frequency_cm-1": 25, "speed_km_per_s": 3.1, "lifetime_ps": 11, "percent_of_heat": 1.7}, {"branch": 3, "at": "q = (0, 1/13, 0)", "equivalent_wavevectors": 2, "frequency_cm-1": 15, "speed_km_per_s": 2.7, "lifetime_ps": 25, "percent_of_heat": 1.6}, {"branch": 3, "at": "q = (1/7, 0, 1/7)", "equivalent_wavevectors": 4, "frequency_cm-1": 22, "speed_km_per_s": 2.9, "lifetime_ps": 12, "percent_of_heat": 1.6}, {"branch": 1, "at": "q = (1/7, 1/13, 1/7)", "equivalent_wavevectors": 8, "frequency_cm-1": 13, "speed_km_per_s": 1.6, "lifetime_ps": 15, "percent_of_heat": 1.0}], "heat_capacity_weighted_anharmonic_linewidth_percent_of_frequency": 3.2, "cubic_forces_at_classical_thermal_displacements_percent_of_harmonic": 20, "four_phonon_percent_of_heat_carrying_phonons_scattering": 12, "tunnelling_percent_of_conductivity": 15}, "ground_state": {"method": "r²SCAN+rVV10", "program": "dft", "energy_above_hull_meV_per_atom": 0, "magnetic_order": "ferromagnetic"}, "notes_on_the_results": {"notes": ["The conductivity would be 13% higher without four-phonon scattering, and unchanged in the relaxation-time approximation.", "Our own correction for the longest sound waves, which phono3py's mesh samples poorly, gives 7% of the conductivity.", "The grains' walls are taken to scatter every phonon. The conductivity in grains includes 0.13 W/(m K) of tunnelling, which was calculated again with the walls' scattering added to the modes' widths. The values by axis within one grain include tunnelling.", "Tunnelling isn't calculated again for the mean values without four-phonon scattering and with one isotope of each element, but is held at 0.13 W/(m K).", "By the fitted force constants, the lowest optical mode at Γ is 45 cm⁻¹, with 85% of its kinetic energy on Eu; and the lowest mode of the waves that double the cell, at q = (0, 0, 1/2), is 27 cm⁻¹, moving the atoms mostly along a, with 46% of its kinetic energy on Eu, 34% on I and 20% on Br. Under 40 cm⁻¹ the fit can be off by tens of cm⁻¹, and can hide a weak instability. A mode can be low because its atoms are heavy, so these shares needn't show which atom is held most loosely.", "A separate calculation of its harmonic spectrum, by frozen waves, found no imaginary mode at its own wavevectors."]}, "run_times": {"this_property": ["Drawing of randomly displaced supercells: 1 s on 4 vCPUs (Intel Xeon).", "r²SCAN+rVV10 single point, 122 runs (spin-polarised): from 25 s (36 atoms, 2×2×2 k-mesh) to 2.2 min (60 atoms, 2×2×2 k-mesh) on 16 vCPUs, summing to 92 min.", "PBEsol+U single point, 2 runs (12 atoms, spin-polarised): 18 s (45 k-points) and 40 s (108 k-points) on 4 vCPUs (AMD EPYC).", "PBEsol+U relaxation (12 atoms, 45 k-points, spin-polarised, 5 steps): 16 s on 16 vCPUs (AMD EPYC).", "PBEsol+U single point with band energies (12 atoms, 108 k-points, bands at 54 k-points, spin-polarised): 25 s on 16 vCPUs (AMD EPYC).", "PBEsol+U single point with band energies (12 atoms, 108 k-points, bands at 14 k-points, spin-polarised): 33 s on 4 vCPUs (AMD EPYC).", "PBEsol+U DFPT permittivity and Born charges with their ground state (12 atoms, 54 k-points, further k-points of its own for the field's response, spin-polarised): 47 s on 16 vCPUs (AMD EPYC).", "phono3py and FourPhonon, phonon Boltzmann transport with three-phonon scattering and randomly sampled four-phonon processes, after a fit of force constants to given forces (12 atoms, 637 three-phonon q-points): 2.0 min on 16 vCPUs (AMD EPYC).", "Together these used 25 vCPU-hours."]}}